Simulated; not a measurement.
{"material": "amorphous SiO₂/largely crystalline HfO₂ with an oxide layer of 50% Ca and 50% Sn", "family": "dipole layers between amorphous silica and largely crystalline hafnia", "design": {"dopant": "Sn", "codopant": "Ca", "share": 50}, "added_cations_1e14_per_cm2": {"Ca": 3.63, "Sn": 3.63}, "method": "Learned potentials made this structure. NEP89 quenched the two films, and PET-MAD relaxed them, and then, with every mass set to 25 u, melted the middle of the stack at 5000 K, held it at 3200 K for 4.5 ps, cooled it to 1400 K in 9 ps and then to 100 K, and relaxed it. r²SCAN at 500 eV (PAW, Γ point, dipole correction) then relaxed it for up to 12 steps, towards 0.12 eV/Å. Atoms tagged 0 stayed where the potentials put them, and those tagged 2 moved as one body. The undoped stacks' and crystalline oxides' values were calculated beforehand in the DFT code, with the same PAW files. A threshold shift is the vacuum step of a blank, which is the same stack with a layer of HfO₂, less this stack's.", "check_against_measurements": "This method missed its check: for six elements, differences between mean shifts were 0.32 V off, where 0.25 was allowed and predicting no change gives 0.44. That supports a large change's direction, and not its size. The other quantities are unchecked. No measured shift was compared for Ca. No measured shift was compared for Sn.", "limits": "There is no silicon channel, gate metal or fixed charge, and the layer was put at the interface by hand. The potentials have no explicit long-range electrostatics. PET-MAD's energies favour large dipoles more than r²SCAN's do, so it probably exaggerates differences between layers. The slab's free faces can set its gap. The melt's height is fixed by an assumed volume for each oxide, which the added thickness mostly repeats.", "note": "This is one small glass. Its step scatters from glass to glass by 0.6 to 1.2 V, depending on the layer, so only the mean of many is a prediction. A state's shares are as the DFT code divides it among the atoms, and another division would give other shares.", "zero_of_the_shifts": "The blank only adds HfO₂ to HfO₂, which should shift nothing, yet its vacuum step lies 0.26 ± 0.05 V from that of the stack with no layer, for an unknown cause. So the zero of these shifts is unsure by about that much, and those from the blank were mostly more negative than the measured ones.", "threshold_shift_of_all_cells_V": {"mean": -0.522, "standard_error": 0.074, "cells": 123, "mean_from_the_stack_with_no_layer": -0.273}, "r2SCAN": {"vacuum_step_hafnia_less_silica_eV": -0.742, "slab_gap_eV": 3.395, "highest_filled_state_shares": {"O": 0.95, "Si": 0.0, "Hf": 0.04, "Sn": 0.01, "Ca": 0.01}, "lowest_empty_state_shares": {"O": 0.61, "Si": 0.06, "Hf": 0.02, "Sn": 0.28, "Ca": 0.03}, "threshold_shift_V": -0.209, "largest_force_left_eV_per_angstrom": 0.068, "dopants": {"Ca": {"effective_coordination_number": 5.37, "oxygen_bond_angstrom": 2.368, "share_of_its_oxygens_on_Si": 0.45, "share_of_its_oxygens_on_Hf": 0.5}, "Sn": {"effective_coordination_number": 5.03, "oxygen_bond_angstrom": 2.03, "share_of_its_oxygens_on_Si": 0.37, "share_of_its_oxygens_on_Hf": 0.53}}, "Si_O_Si_bridges": 44, "oxygens_on_one_Si": 9, "O_O_bonds": 0}, "structure_from_the_learned_potentials": {"cell_angstrom": [10.5, 10.5, 29.0], "elements": "O O O O Si O O Si O O O Si O O Si O O Si O O O O O O O O O O Si O Si O Si O O Si O Si O O O O Si O Si O O Si O O Si Si Si O O Si O O O O O Si Si O Si Si O Si Si Si O O O O O O O O O O Hf Hf Hf Hf Hf O Hf O O Hf Hf O O O O O O O O Hf O O O Hf Hf O Hf O O Hf Hf O Hf O O Hf O O O O O O Hf O O Hf Hf Hf O O Hf Hf Hf O Hf O O O O O O O O O O Sn Ca O O O O O O Sn Ca Ca O Sn O Sn Ca O O O", "tags": "01000010101100001000110010110110011101110110101010101000111111100011011021212121222121112212122222112212122111122221211112211211211122221111122111111111111111111111", "positions_angstrom": [[1.927, 1.31, 7.727], [9.392, 7.415, 14.786], [3.949, 4.829, 5.956], [0.362, 1.265, 5.606], [1.901, 1.433, 6.094], [4.692, 8.739, 5.472], [6.259, 5.846, 13.816], [2.369, 4.428, 6.086], [0.755, 2.188, 14.572], [0.579, 6.617, 7.529], [2.644, 2.974, 11.966], [6.308, 4.924, 12.302], [9.398, 4.539, 7.307], [5.057, 4.369, 8.156], [8.849, 8.543, 6.151], [2.846, 0.21, 5.579], [1.618, 5.132, 10.943], [0.757, 1.27, 8.843], [10.086, 7.746, 5.43], [2.122, 8.178, 5.95], [1.403, 7.829, 13.725], [7.976, 4.505, 12.727], [7.41, 8.107, 5.518], [7.438, 3.297, 8.532], [5.358, 2.397, 9.798], [5.612, 6.641, 6.765], [4.831, 7.992, 9.742], [3.333, 9.525, 14.332], [5.364, 5.053, 6.725], [10.288, 4.651, 14.346], [4.07, 2.57, 12.699], [6.166, 9.104, 7.59], [8.04, 3.655, 7.055], [3.646, 2.017, 14.178], [10.185, 5.102, 9.538], [9.8, 8.788, 9.191], [9.86, 1.13, 8.039], [0.272, 6.111, 10.667], [4.673, 1.242, 11.966], [0.994, 2.376, 10.007], [2.357, 2.89, 5.532], [8.5, 9.119, 10.14], [9.552, 4.716, 12.865], [6.804, 4.389, 6.244], [0.444, 3.511, 15.412], [1.598, 4.3, 7.541], [6.393, 8.647, 11.84], [5.981, 8.136, 6.282], [7.139, 0.638, 11.191], [1.528, 5.65, 5.331], [5.622, 1.089, 10.671], [9.491, 1.085, 6.451], [6.1, 3.744, 9.325], [8.904, 10.156, 6.0], [3.611, 9.394, 7.778], [0.962, 7.053, 6.012], [5.149, 3.765, 12.752], [9.953, 6.09, 12.065], [0.135, 7.592, 10.016], [0.436, 10.05, 9.322], [6.624, 4.383, 10.69], [7.675, 9.595, 11.446], [5.09, 7.705, 11.328], [8.875, 8.168, 7.725], [4.966, 9.235, 8.668], [0.256, 5.11, 8.045], [3.797, 7.994, 12.281], [1.338, 3.515, 11.2], [3.306, 9.262, 6.178], [3.031, 8.06, 13.736], [5.154, 10.452, 9.662], [8.444, 2.309, 6.231], [2.528, 6.617, 23.607], [2.548, 0.506, 19.811], [2.523, 1.368, 23.61], [6.078, 2.743, 19.776], [6.025, 9.057, 23.666], [9.272, 2.646, 19.451], [4.272, 1.407, 21.656], [4.261, 5.577, 17.862], [9.526, 5.246, 22.136], [4.276, 2.66, 23.24], [0.777, 7.909, 23.237], [2.512, 4.37, 18.056], [7.774, 7.91, 23.237], [5.453, 4.082, 16.177], [0.83, 6.959, 19.499], [7.81, 5.106, 18.119], [7.775, 1.41, 21.655], [0.776, 2.659, 23.238], [0.531, 1.384, 19.589], [2.526, 9.058, 23.669], [0.72, 0.004, 13.307], [0.777, 4.131, 21.849], [0.772, 1.409, 21.654], [2.526, 3.809, 23.667], [9.524, 6.614, 23.608], [7.773, 6.66, 21.653], [5.959, 5.503, 19.904], [6.001, 8.96, 17.423], [6.024, 6.616, 23.608], [9.526, 3.805, 23.661], [4.591, 0.131, 18.026], [2.528, 10.496, 22.141], [2.568, 9.663, 18.023], [6.025, 1.367, 23.61], [6.025, 5.246, 22.137], [0.972, 8.182, 17.397], [9.613, 8.011, 19.473], [7.685, 1.331, 19.492], [4.498, 1.404, 19.574], [7.775, 9.383, 21.85], [6.026, 10.496, 22.14], [9.526, 9.054, 23.661], [6.026, 3.808, 23.664], [9.674, 4.227, 18.361], [4.273, 6.657, 21.651], [9.433, 0.266, 20.14], [7.943, 7.923, 17.596], [9.586, 5.517, 20.006], [6.059, 7.966, 19.309], [4.275, 4.131, 21.85], [4.275, 7.908, 23.238], [7.039, 2.31, 17.515], [4.041, 8.233, 17.723], [7.776, 2.66, 23.238], [7.98, 1.066, 16.117], [7.79, 6.811, 19.38], [4.276, 9.381, 21.851], [2.548, 5.482, 19.87], [5.959, 4.102, 18.255], [4.248, 6.959, 19.408], [9.527, 10.496, 22.138], [0.779, 9.382, 21.851], [2.526, 5.246, 22.137], [7.775, 4.132, 21.849], [6.068, 0.195, 20.087], [6.391, 10.375, 15.915], [9.818, 3.274, 16.554], [0.576, 0.041, 18.155], [3.989, 2.93, 18.25], [9.526, 1.364, 23.61], [0.774, 6.657, 21.653], [1.152, 3.136, 18.8], [8.05, 10.457, 18.02], [2.156, 0.678, 14.562], [0.955, 6.52, 15.654], [8.614, 9.591, 12.783], [3.396, 6.753, 14.718], [10.404, 3.485, 12.054], [1.787, 4.215, 16.066], [9.495, 10.047, 15.762], [0.708, 5.613, 17.933], [9.617, 9.147, 17.699], [7.251, 7.887, 14.251], [9.432, 1.483, 12.909], [2.602, 0.522, 16.458], [5.056, 5.844, 15.418], [8.046, 1.868, 14.415], [10.213, 8.99, 14.052], [4.765, 1.666, 16.214], [5.533, 6.214, 11.558], [2.475, 8.133, 19.666], [5.91, 7.536, 15.986]]}, "structure_after_r2SCAN": {"cell_angstrom": [10.5, 10.5, 29.0], "elements": "O O O O Si O O Si O O O Si O O Si O O Si O O O O O O O O O O Si O Si O Si O O Si O Si O O O O Si O Si O O Si O O Si Si Si O O Si O O O O O Si Si O Si Si O Si Si Si O O O O O O O O O O Hf Hf Hf Hf Hf O Hf O O Hf Hf O O O O O O O O Hf O O O Hf Hf O Hf O O Hf Hf O Hf O O Hf O O O O O O Hf O O Hf Hf Hf O O Hf Hf Hf O Hf O O O O O O O O O O Sn Ca O O O O O O Sn Ca Ca O Sn O Sn Ca O O O", "tags": "01000010101100001000110010110110011101110110101010101000111111100011011021212121222121112212122222112212122111122221211112211211211122221111122111111111111111111111", "positions_angstrom": [[1.927, 1.31, 7.727], [9.363, 7.448, 14.554], [3.949, 4.829, 5.956], [0.362, 1.265, 5.606], [1.901, 1.433, 6.094], [4.692, 8.739, 5.472], [6.1, 5.99, 13.616], [2.369, 4.428, 6.086], [0.658, 2.189, 14.208], [0.579, 6.617, 7.529], [2.526, 3.049, 11.834], [6.182, 4.912, 12.228], [9.398, 4.539, 7.307], [5.057, 4.369, 8.156], [8.849, 8.543, 6.151], [2.846, 0.21, 5.579], [1.54, 5.235, 10.95], [0.757, 1.27, 8.843], [10.086, 7.746, 5.43], [2.122, 8.178, 5.95], [1.303, 7.813, 13.306], [7.816, 4.531, 12.591], [7.41, 8.107, 5.518], [7.438, 3.297, 8.532], [5.363, 2.09, 9.279], [5.612, 6.641, 6.765], [4.863, 7.863, 9.554], [3.23, 9.547, 13.822], [5.364, 5.053, 6.725], [10.122, 4.663, 14.187], [3.949, 2.724, 12.573], [6.166, 9.104, 7.59], [8.04, 3.655, 7.055], [3.515, 2.024, 13.965], [10.151, 5.139, 9.519], [9.782, 8.827, 9.156], [9.86, 1.13, 8.039], [0.194, 6.181, 10.645], [4.688, 1.54, 11.765], [0.911, 2.436, 9.946], [2.357, 2.89, 5.532], [8.45, 9.181, 10.023], [9.38, 4.747, 12.73], [6.804, 4.389, 6.244], [0.33, 3.452, 15.128], [1.598, 4.3, 7.541], [6.333, 8.638, 11.696], [5.981, 8.136, 6.282], [7.086, 0.661, 11.049], [1.528, 5.65, 5.331], [5.576, 1.103, 10.518], [9.491, 1.085, 6.451], [6.013, 3.57, 9.242], [8.904, 10.156, 6.0], [3.611, 9.394, 7.778], [0.962, 7.053, 6.012], [4.872, 4.007, 12.825], [9.766, 6.138, 11.962], [0.097, 7.65, 9.994], [0.439, 10.076, 9.328], [6.256, 3.908, 10.778], [7.581, 9.608, 11.306], [5.146, 7.595, 11.128], [8.875, 8.168, 7.725], [4.966, 9.235, 8.668], [0.256, 5.11, 8.045], [3.816, 7.727, 12.047], [1.218, 3.608, 11.115], [3.306, 9.262, 6.178], [2.932, 8.024, 13.4], [5.001, 10.27, 9.86], [8.444, 2.309, 6.231], [2.39, 6.715, 23.208], [2.416, 0.593, 19.425], [2.386, 1.466, 23.211], [5.951, 2.824, 19.403], [5.888, 9.155, 23.267], [9.149, 2.735, 19.103], [4.135, 1.505, 21.257], [4.111, 5.701, 17.403], [9.388, 5.344, 21.737], [4.138, 2.758, 22.841], [0.639, 8.007, 22.839], [2.39, 4.43, 17.695], [7.637, 8.008, 22.838], [5.377, 4.14, 15.85], [0.702, 7.033, 19.103], [7.704, 5.188, 17.723], [7.637, 1.508, 21.256], [0.638, 2.757, 22.84], [0.394, 1.472, 19.21], [2.388, 9.156, 23.27], [0.62, 0.004, 12.928], [0.639, 4.229, 21.451], [0.634, 1.507, 21.255], [2.388, 3.907, 23.268], [9.386, 6.712, 23.209], [7.635, 6.758, 21.254], [5.81, 5.588, 19.488], [5.884, 9.116, 17.103], [5.886, 6.714, 23.209], [9.388, 3.903, 23.262], [4.475, 0.255, 17.636], [2.39, 10.594, 21.742], [2.42, 9.728, 17.691], [5.888, 1.465, 23.211], [5.888, 5.344, 21.738], [0.859, 8.237, 17.084], [9.478, 8.085, 19.102], [7.56, 1.415, 19.113], [4.364, 1.499, 19.193], [7.637, 9.481, 21.451], [5.888, 10.594, 21.741], [9.388, 9.152, 23.262], [5.888, 3.906, 23.266], [9.546, 4.289, 17.992], [4.136, 6.755, 21.252], [9.298, 0.348, 19.742], [7.831, 8.005, 17.208], [9.462, 5.592, 19.607], [5.951, 8.049, 18.948], [4.138, 4.229, 21.452], [4.137, 8.006, 22.839], [6.966, 2.398, 17.164], [3.925, 8.354, 17.416], [7.638, 2.758, 22.84], [7.946, 1.178, 15.762], [7.667, 6.895, 18.981], [4.138, 9.479, 21.452], [2.429, 5.573, 19.466], [5.87, 4.166, 17.883], [4.122, 7.056, 19.026], [9.389, 10.594, 21.739], [0.642, 9.48, 21.452], [2.388, 5.344, 21.739], [7.637, 4.23, 21.45], [5.936, 0.279, 19.682], [6.329, 10.491, 15.562], [9.715, 3.126, 16.266], [0.438, 0.123, 17.779], [3.869, 3.028, 17.888], [9.388, 1.462, 23.212], [0.637, 6.755, 21.254], [1.034, 3.225, 18.462], [7.927, 10.525, 17.648], [2.047, 0.661, 14.184], [0.863, 6.525, 15.319], [8.515, 9.61, 12.628], [3.213, 6.811, 14.515], [10.253, 3.563, 11.891], [1.671, 4.174, 15.744], [9.427, 10.11, 15.412], [0.568, 5.666, 17.533], [9.499, 9.22, 17.34], [7.204, 7.953, 14.108], [9.324, 1.481, 12.527], [2.46, 0.444, 16.064], [4.888, 5.944, 15.222], [7.991, 1.945, 14.048], [10.153, 9.004, 13.754], [4.692, 1.744, 15.881], [5.818, 6.161, 11.2], [2.334, 8.209, 19.325], [5.735, 7.666, 15.712]]}, "run_times": ["melt and quench of 2 cells with the learned potential PET-MAD, 64 runs (164 atoms): 2,916 to 5,098 s each on 4 vCPUs (AMD EPYC, Intel Xeon).", "r²SCAN relaxation, 128 runs (164 atoms): 119 to 1,020 s each on 16 vCPUs (AMD EPYC, Intel Xeon).", "HSE06 single point, 2 runs (164 atoms): 821 to 843 s each on 16 vCPUs (Intel Xeon)."]}